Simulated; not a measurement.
{"formula": "SrLaRh5As2", "space_group": "P4/mmm", "property": "Bader charges", "method": {"name": "r²SCAN, with Bader's analysis of the density", "program": "our DFT code", "known_error": "In our tests on over 100 crystals, our DFT code's and VASP's mean charges of an element differed by 0.01 e in the median, and by about 0.3 e at most, in perchlorates, where our DFT code's match a calculation with all the electrons."}, "notes": ["A Bader charge is not an oxidation state: in a salt it's usually smaller, and in an alloy it also counts how the atoms share the space.", "Our own script averages the atoms' charges, and gives any maximum of the density on a bond between two like atoms of a non-metal or metalloid to those atoms.", "Electrons between the atoms, as in an electride, count as an atom's unless the density has a maximum there."], "values": {"mean_charges_e": {"Sr": 1.43, "La": 1.42, "Rh": -0.49, "As": -0.21}, "mean_basin_volumes_Å3": {"Sr": 17.5, "La": 18.1, "Rh": 18.8, "As": 18.4}}, "structure": {"cell": {"a": 4.236, "c": 9.269}, "sites": [["Sr", "1a", 0, 0, 0], ["La", "1b", 0, 0, 0.5], ["Rh", "1d", 0.5, 0.5, 0.5], ["Rh", "4i", 0, 0.5, 0.272], ["As", "2h", 0.5, 0.5, 0.1579]], "relaxed_in": "r²SCAN", "starting_structure": "a calculated one from the Alexandria database"}, "ground_state": {"method": "r²SCAN", "program": "our DFT code", "energy_above_hull_meV_per_atom": 33, "magnetic_order": "none"}, "run_times": {"this_property": ["Our DFT code, r²SCAN single point with Bader charges (9 atoms, 576 k-points): 31 s on 4 vCPUs (AMD EPYC)."]}}